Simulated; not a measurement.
{"formula": "Ni(C2H8N2)(C2O4)", "space_group": "C2/m", "property": "one free layer's structure and bands, and the energy to peel it off the crystal", "method": {"name": "r²SCAN+rVV10, with HSE06 for the gap that is marked so", "program": "dft", "known_error": "Layers with moments or a Hubbard U are all but untested against measurement, and in our tests of r²SCAN+rVV10 on others its exfoliation energies lay within the wide scatter of measurements for three crystals and 35% under the one measurement for a fourth, the gaps of 11 monolayers were on average a fifth narrower than tunnelling spectra give on a substrate (which itself narrows them), and the ionisation energies of three dichalcogenides were within 0.15 eV of the usual values on a substrate, so that with the narrow gaps their affinities came out 0.4 to 0.6 eV too large, while wide-gap BN's ionisation energy was 1.5 eV too small. Those tests were all without HSE06."}, "notes": ["The layers touch through hydrogen atoms and may be held by hydrogen bonds, which hold none of the crystals in our tests.", "The gap is called direct or indirect in the zone of the layer's magnetic cell.", "Here k is in the reciprocal vectors of the layer's cell.", "The layer's values leave out spin–orbit coupling.", "The free layer keeps the order of spins that it has within the crystal, and no other was tried.", "The shortest contact between the crystal's layers is H–O.", "The layer was relaxed with about 14 Å of vacuum between its images, keeping its symmetry, and wasn't tested for distortions or unstable vibrations. Its cell is converged to about 0.3% by its stress, with any steps made between relaxations in fixed cells.", "The space group and the ground state are the bulk crystal's, as are the sizes of the errors in the later notes, though their warnings about the method hold for the layer too.", "The remaining notes are on the crystal's structure and ground state.", "Without a U, the gap in r²SCAN+rVV10 of a compound with moments on an open d shell can be several times too narrow.", "r²SCAN+rVV10 can choose the wrong magnetic order, or give one to a crystal that really has none."], "caution": "Some of these results are doubtful; see the notes after them.", "values": {"exfoliation_energy_meV_per_Å2": 32.9, "exfoliation_energy_meV_per_atom": 66, "layer_band_gap_eV": 2.85, "layer_gap_is_direct": true, "layer_valence_top_at": "k = (0.5, −0.5)", "layer_conduction_bottom_at": "k = (0.5, −0.5)", "layer_band_gap_hse06_eV": 4.48, "layer_ionisation_energy_eV": 5.59, "layer_electron_affinity_eV": 2.74, "layer_magnetic_order": "antiferromagnetic", "layer_thickness_between_outermost_nuclei_Å": 2.69, "layer_strain_when_freed_percent": {"least": -2.0, "greatest": 4.4}, "layer_spacing_in_the_crystal_Å": 4.12, "shortest_contact_between_layers_Å": 2.27}, "structure": {"free_layer": {"layer_group_in_its_standard_setting": "p112/m", "cell": {"a": 7.979, "b": 10.424, "gamma": 110.57}, "columns": ["element", "x", "y", "height_Å", "moment_within_its_sphere_μB"], "atoms": [["N", 0.2071, 0.9185, 0.0, 0.02], ["N", 0.2929, 0.5815, 0.0, -0.02], ["N", 0.7071, 0.4185, 0.0, -0.02], ["N", 0.7929, 0.0815, 0.0, 0.02], ["H", 0.0854, 0.728, -0.884, 0.0], ["H", 0.4146, 0.772, -0.884, 0.0], ["H", 0.5854, 0.228, -0.884, 0.0], ["H", 0.9146, 0.272, -0.884, 0.0], ["H", 0.22, 0.5378, -0.821, 0.0], ["H", 0.28, 0.9622, -0.821, 0.0], ["H", 0.72, 0.0378, -0.821, 0.0], ["H", 0.78, 0.4622, -0.821, 0.0], ["H", 0.22, 0.5378, 0.821, 0.0], ["H", 0.28, 0.9622, 0.821, 0.0], ["H", 0.72, 0.0378, 0.821, 0.0], ["H", 0.78, 0.4622, 0.821, 0.0], ["H", 0.0854, 0.728, 0.884, 0.0], ["H", 0.4146, 0.772, 0.884, 0.0], ["H", 0.5854, 0.228, 0.884, 0.0], ["H", 0.9146, 0.272, 0.884, 0.0], ["Ni", 0.0, 0.0, 0.0, 1.64], ["Ni", 0.5, 0.5, 0.0, -1.64], ["C", 0.25, 0.25, -0.778, 0.0], ["C", 0.75, 0.75, -0.778, 0.0], ["C", 0.1668, 0.77, 0.0, 0.0], ["C", 0.3332, 0.73, 0.0, 0.0], ["C", 0.6668, 0.27, 0.0, 0.0], ["C", 0.8332, 0.23, 0.0, 0.0], ["C", 0.25, 0.25, 0.778, 0.0], ["C", 0.75, 0.75, 0.778, 0.0], ["O", 0.1487, 0.1435, -1.344, 0.04], ["O", 0.3513, 0.3565, -1.344, -0.04], ["O", 0.6486, 0.6435, -1.344, -0.04], ["O", 0.8514, 0.8565, -1.344, 0.04], ["O", 0.1487, 0.1435, 1.344, 0.04], ["O", 0.3513, 0.3565, 1.344, -0.04], ["O", 0.6486, 0.6435, 1.344, -0.04], ["O", 0.8514, 0.8565, 1.344, 0.04]], "relaxed_in": "r²SCAN+rVV10"}, "bulk_crystal": {"cell": {"a": 7.516, "b": 8.234, "c": 5.368, "beta": 109.41}, "sites": [["N", "4i", 0.2968, 0, 0.1369], ["H", "8j", 0.1505, 0.3921, 0.1845], ["H", "8j", 0.1588, 0.4002, 0.746], ["Ni", "2a", 0, 0, 0], ["C", "4h", 0, 0.094, 0.5], ["C", "4i", 0.3931, 0, 0.9384], ["O", "8j", 0.0047, 0.1637, 0.2942]], "relaxed_in": "r²SCAN+rVV10", "starting_structure": "a measured one from the Crystallography Open Database"}}, "ground_state": {"method": "r²SCAN+rVV10", "program": "dft", "energy_above_hull_meV_per_atom": 88, "magnetic_order": "antiferromagnetic"}, "notes_on_the_results": {"notes": ["Where the edges lie is less sure than the gap, since other valleys may come close.", "In HSE06, by the DFT code, at the same positions and without spin–orbit coupling, the layer's gap is 4.48 eV. The crystal's gap in HSE06 is 3.80 eV.", "The cell given is the layer's magnetic one, with 2 times the area of its chemical cell."]}, "run_times": {"this_property": ["r²SCAN+rVV10 single point, 7 runs (38 atoms, spin-polarised): from 11 s to 15 s (both of those: 63 k-points) on 16 vCPUs (AMD EPYC), summing to 91 s.", "r²SCAN+rVV10 relaxation in a fixed cell, 10 runs (38 atoms, spin-polarised): from 20 s (63 k-points, 6 steps) to 28 s (9 k-points, cell with vacuum, 6 steps) on 16 vCPUs (AMD EPYC), summing to 4.0 min.", "r²SCAN+rVV10 single point with band energies, 2 runs (38 atoms, 9 k-points, spin-polarised, cell with vacuum): 31 s (bands at 16 k-points) and 61 s (bands at 37 k-points) on 16 vCPUs (AMD EPYC).", "HSE06 single point with band energies (38 atoms, 6 k-points, bands at 1 k-point, spin-polarised, cell with vacuum): 62 s on 32 vCPUs (AMD EPYC).", "HSE06 single point with band energies (38 atoms, 24 k-points, bands at 4 k-points, spin-polarised): 52 s on 16 vCPUs (AMD EPYC).", "Together these used 2.7 vCPU-hours."]}}